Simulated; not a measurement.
{"material": "amorphous SiO₂/largely crystalline HfO₂ with an oxide layer of 75% Lu and 25% V", "family": "dipole layers between amorphous silica and largely crystalline hafnia", "design": {"dopant": "Lu", "codopant": "V", "share": 25}, "added_cations_1e14_per_cm2": {"Lu": 5.44, "V": 1.81}, "method": "Learned potentials made this structure. NEP89 quenched the two films, and PET-MAD relaxed them, and then, with every mass set to 25 u, melted the middle of the stack at 5000 K, held it at 3200 K for 4.5 ps, cooled it to 1400 K in 9 ps and then to 100 K, and relaxed it. r²SCAN at 500 eV (PAW, Γ point, dipole correction) then relaxed it for up to 12 steps, towards 0.12 eV/Å. Atoms tagged 0 stayed where the potentials put them, and those tagged 2 moved as one body. The undoped stacks' and crystalline oxides' values were calculated beforehand in the DFT code, with the same PAW files. A threshold shift is the vacuum step of a blank, which is the same stack with a layer of HfO₂, less this stack's.", "check_against_measurements": "This method missed its check: for six elements, differences between mean shifts were 0.32 V off, where 0.25 was allowed and predicting no change gives 0.44. That supports a large change's direction, and not its size. The other quantities are unchecked. No measured shift was compared for Lu. No measured shift was compared for V.", "limits": "There is no silicon channel, gate metal or fixed charge, and the layer was put at the interface by hand. The potentials have no explicit long-range electrostatics. PET-MAD's energies favour large dipoles more than r²SCAN's do, so it probably exaggerates differences between layers. The slab's free faces can set its gap. The melt's height is fixed by an assumed volume for each oxide, which the added thickness mostly repeats.", "note": "This is one small glass. Its step scatters from glass to glass by 0.6 to 1.2 V, depending on the layer, so only the mean of many is a prediction. A state's shares are as the DFT code divides it among the atoms, and another division would give other shares.", "zero_of_the_shifts": "The blank only adds HfO₂ to HfO₂, which should shift nothing, yet its vacuum step lies 0.26 ± 0.05 V from that of the stack with no layer, for an unknown cause. So the zero of these shifts is unsure by about that much, and those from the blank were mostly more negative than the measured ones. This layer's mean shift is negative from the blank and positive from the stack with no layer, so the calculation doesn't show which way it moves a threshold.", "threshold_shift_of_all_cells_V": {"mean": -0.107, "standard_error": 0.081, "cells": 127, "mean_from_the_stack_with_no_layer": 0.166}, "r2SCAN": {"vacuum_step_hafnia_less_silica_eV": -1.06, "slab_gap_eV": 2.45, "highest_filled_state_shares": {"Si": 0.01, "O": 0.92, "Hf": 0.02, "Lu": 0.05, "V": 0.0}, "lowest_empty_state_shares": {"Si": 0.0, "O": 0.27, "Hf": 0.02, "Lu": 0.01, "V": 0.69}, "threshold_shift_V": -0.793, "largest_force_left_eV_per_angstrom": 0.102, "dopants": {"Lu": {"effective_coordination_number": 5.06, "oxygen_bond_angstrom": 2.198, "share_of_its_oxygens_on_Si": 0.46, "share_of_its_oxygens_on_Hf": 0.57}, "V": {"effective_coordination_number": 3.84, "oxygen_bond_angstrom": 1.71, "share_of_its_oxygens_on_Si": 0.0, "share_of_its_oxygens_on_Hf": 0.57}}, "Si_O_Si_bridges": 42, "oxygens_on_one_Si": 12, "O_O_bonds": 0}, "structure_from_the_learned_potentials": {"cell_angstrom": [10.5, 10.5, 29.0], "elements": "Si Si Si O O O O O Si O O O O O O O O O Si O Si O O O Si O O O O O Si O Si O O Si Si O Si Si Si O O O Si O O O Si O O Si O Si Si O O O O O O O O Si O O O Si Si O Si Si Hf O O Hf Hf O Hf O O O O O O Hf O Hf O Hf Hf O O Hf Hf O O O O Hf O O Hf O O O O Hf Hf Hf O Hf O O O O O Hf O O O O O Hf O Hf Hf O Hf O O O Hf O Hf O O O O O Hf O O O O O Lu Lu O O Lu V O O O O V O O O O Lu O Lu Lu O", "tags": "1010001100100101101101001010101101011000111101100110110100011001010110001221222122211212222212121222111211211122111121211121212211112222212111211111111111111111111111", "positions_angstrom": [[5.799, 7.689, 11.241], [5.356, 6.507, 5.734], [5.523, 1.64, 9.055], [4.18, 5.397, 5.573], [1.628, 4.806, 5.501], [1.114, 8.47, 7.668], [4.896, 2.631, 10.164], [7.264, 3.348, 11.324], [8.049, 5.33, 5.946], [6.78, 2.412, 8.398], [8.877, 5.413, 13.675], [6.089, 2.103, 5.882], [2.906, 4.525, 7.797], [5.003, 4.152, 12.27], [0.042, 10.028, 5.869], [10.445, 6.528, 15.435], [2.117, 8.785, 12.52], [6.75, 5.894, 5.14], [2.854, 5.605, 8.995], [5.814, 9.186, 11.931], [1.043, 8.726, 6.076], [5.391, 7.968, 9.702], [2.514, 9.02, 5.516], [9.442, 9.755, 8.202], [0.695, 1.642, 9.432], [4.476, 9.098, 7.42], [0.143, 10.314, 12.374], [7.927, 3.803, 6.454], [10.199, 7.62, 12.811], [8.487, 1.21, 6.651], [0.363, 4.533, 10.238], [1.909, 0.909, 10.208], [0.017, 8.71, 8.826], [9.593, 2.003, 13.003], [3.513, 2.834, 5.86], [9.49, 6.901, 14.203], [9.464, 0.888, 11.855], [0.571, 7.324, 5.415], [4.574, 1.642, 6.233], [4.758, 7.742, 8.254], [5.758, 2.908, 11.534], [9.84, 1.342, 10.341], [4.544, 6.855, 12.084], [5.667, 1.388, 12.243], [0.358, 5.767, 5.854], [0.934, 3.237, 9.505], [0.572, 8.84, 10.36], [5.62, 6.753, 7.316], [9.351, 6.058, 8.38], [1.431, 5.695, 9.792], [9.322, 4.937, 9.55], [4.083, 9.208, 5.839], [3.999, 5.246, 10.091], [2.378, 3.986, 13.541], [9.804, 0.37, 7.073], [9.543, 7.443, 9.112], [4.896, 7.964, 5.115], [0.142, 5.61, 7.475], [4.504, 1.344, 7.838], [6.076, 0.341, 9.887], [2.515, 5.035, 12.245], [0.369, 1.413, 7.778], [4.37, 0.25, 5.415], [4.008, 5.299, 11.692], [9.456, 5.36, 5.119], [10.341, 4.435, 11.725], [3.315, 7.041, 8.42], [0.578, 8.732, 12.007], [6.429, 0.137, 11.476], [8.207, 6.273, 7.266], [3.06, 4.377, 6.174], [7.349, 2.369, 6.862], [6.632, 2.373, 18.676], [9.887, 5.265, 23.829], [6.39, 8.072, 23.884], [8.036, 10.045, 19.64], [1.141, 9.223, 23.453], [9.889, 0.015, 23.83], [8.138, 3.972, 23.458], [6.112, 9.863, 15.737], [1.139, 7.753, 22.063], [1.137, 5.228, 21.871], [2.888, 5.265, 23.825], [8.331, 6.316, 17.937], [10.056, 1.207, 20.143], [2.889, 1.389, 22.355], [2.792, 1.152, 20.224], [8.141, 9.222, 23.458], [6.386, 2.822, 23.885], [6.388, 1.386, 22.36], [1.138, 3.973, 23.453], [8.136, 2.501, 22.071], [1.122, 1.209, 18.082], [2.89, 6.639, 22.355], [7.932, 5.339, 19.599], [4.647, 10.478, 21.872], [5.999, 4.242, 19.075], [2.89, 8.075, 23.88], [4.644, 5.229, 21.873], [4.639, 3.972, 23.455], [2.842, 6.598, 20.285], [4.754, 1.507, 18.358], [1.122, 10.367, 19.653], [8.14, 7.752, 22.069], [5.834, 4.456, 16.066], [5.265, 7.15, 15.267], [8.138, 5.226, 21.875], [2.662, 8.073, 17.665], [4.159, 5.602, 16.115], [9.497, 3.508, 14.254], [4.642, 7.753, 22.067], [9.887, 1.386, 22.358], [0.9, 9.012, 17.967], [4.216, 6.603, 17.993], [3.601, 9.736, 16.678], [6.371, 6.47, 20.267], [8.138, 10.476, 21.875], [9.869, 7.709, 18.474], [6.388, 5.263, 23.832], [8.437, 3.46, 19.127], [4.791, 1.797, 15.336], [8.223, 1.011, 18.313], [1.137, 10.478, 21.871], [9.874, 2.258, 18.234], [9.892, 8.074, 23.881], [4.625, 10.468, 19.75], [4.643, 9.223, 23.456], [1.137, 2.502, 22.064], [1.354, 5.274, 19.797], [7.047, 2.266, 16.673], [6.471, 1.204, 20.289], [9.865, 6.228, 20.114], [6.39, 6.636, 22.359], [4.64, 2.503, 22.066], [9.888, 6.638, 22.357], [6.389, 0.013, 23.834], [2.89, 0.015, 23.824], [2.862, 4.217, 16.963], [2.887, 2.825, 23.879], [8.014, 0.159, 11.794], [4.581, 5.58, 19.731], [3.074, 9.25, 19.328], [9.889, 2.824, 23.882], [8.356, 8.878, 17.893], [9.858, 9.037, 20.002], [3.501, 4.741, 14.444], [7.076, 7.949, 16.315], [2.819, 2.57, 18.389], [7.094, 6.81, 11.354], [8.3, 7.838, 14.712], [0.874, 4.924, 16.484], [4.614, 0.024, 15.526], [2.537, 2.454, 13.066], [7.396, 3.118, 14.248], [9.82, 3.213, 16.241], [3.09, 4.134, 19.774], [6.207, 2.938, 15.431], [2.692, 7.151, 15.801], [0.667, 3.828, 18.574], [6.183, 9.303, 19.444], [1.174, 6.479, 18.121], [2.438, 0.582, 12.217], [0.966, 4.109, 14.359], [3.625, 7.881, 13.987], [8.28, 5.118, 11.575], [3.921, 10.027, 14.012]]}, "structure_after_r2SCAN": {"cell_angstrom": [10.5, 10.5, 29.0], "elements": "Si Si Si O O O O O Si O O O O O O O O O Si O Si O O O Si O O O O O Si O Si O O Si Si O Si Si Si O O O Si O O O Si O O Si O Si Si O O O O O O O O Si O O O Si Si O Si Si Hf O O Hf Hf O Hf O O O O O O Hf O Hf O Hf Hf O O Hf Hf O O O O Hf O O Hf O O O O Hf Hf Hf O Hf O O O O O Hf O O O O O Hf O Hf Hf O Hf O O O Hf O Hf O O O O O Hf O O O O O Lu Lu O O Lu V O O O O V O O O O Lu O Lu Lu O", "tags": "1010001100100101101101001010101101011000111101100110110100011001010110001221222122211212222212121222111211211122111121211121212211112222212111211111111111111111111111", "positions_angstrom": [[5.946, 7.751, 11.138], [5.356, 6.507, 5.734], [5.542, 1.604, 9.041], [4.18, 5.397, 5.573], [1.628, 4.806, 5.501], [1.114, 8.47, 7.668], [4.863, 2.537, 10.18], [7.361, 3.344, 10.954], [8.049, 5.33, 5.946], [6.78, 2.412, 8.398], [9.177, 5.809, 13.629], [6.089, 2.103, 5.882], [2.906, 4.525, 7.797], [5.256, 4.245, 12.115], [0.042, 10.028, 5.869], [10.548, 7.226, 15.405], [2.387, 9.063, 12.26], [6.75, 5.894, 5.14], [2.884, 5.6, 8.995], [5.948, 9.213, 11.92], [1.043, 8.726, 6.076], [5.463, 8.059, 9.642], [2.514, 9.02, 5.516], [9.442, 9.755, 8.202], [0.725, 1.712, 9.386], [4.476, 9.098, 7.42], [0.348, 10.513, 12.326], [7.927, 3.803, 6.454], [10.504, 7.863, 12.712], [8.487, 1.21, 6.651], [0.364, 4.58, 10.255], [2.001, 1.052, 10.104], [0.017, 8.71, 8.826], [9.637, 2.102, 13.003], [3.513, 2.834, 5.86], [9.666, 7.335, 14.06], [9.571, 0.988, 11.851], [0.571, 7.324, 5.415], [4.574, 1.642, 6.233], [4.758, 7.742, 8.254], [5.907, 2.927, 11.388], [9.902, 1.413, 10.323], [4.706, 6.923, 11.945], [5.938, 1.475, 12.212], [0.358, 5.767, 5.854], [0.908, 3.312, 9.466], [0.647, 8.979, 10.277], [5.62, 6.753, 7.316], [9.351, 6.058, 8.38], [1.47, 5.712, 9.812], [9.335, 4.994, 9.609], [4.083, 9.208, 5.839], [4.146, 5.263, 9.971], [2.622, 4.25, 13.443], [9.804, 0.37, 7.073], [9.576, 7.439, 9.122], [4.896, 7.964, 5.115], [0.142, 5.61, 7.475], [4.504, 1.344, 7.838], [6.165, 0.331, 9.874], [2.686, 5.082, 12.027], [0.369, 1.413, 7.778], [4.37, 0.25, 5.415], [4.2, 5.365, 11.572], [9.456, 5.36, 5.119], [10.35, 4.424, 11.766], [3.315, 7.041, 8.42], [0.816, 8.969, 11.89], [6.596, 0.173, 11.449], [8.207, 6.273, 7.266], [3.06, 4.377, 6.174], [7.349, 2.369, 6.862], [6.826, 3.055, 18.129], [10.086, 6.015, 23.38], [6.589, 8.822, 23.435], [8.273, 10.731, 19.211], [1.34, 9.973, 23.004], [10.088, 0.765, 23.381], [8.337, 4.722, 23.008], [6.301, 10.386, 15.306], [1.338, 8.503, 21.613], [1.336, 5.978, 21.422], [3.087, 6.015, 23.375], [8.442, 7.002, 17.505], [10.244, 1.874, 19.729], [3.088, 2.139, 21.905], [3.015, 1.847, 19.792], [8.34, 9.972, 23.008], [6.585, 3.572, 23.436], [6.587, 2.136, 21.91], [1.337, 4.723, 23.003], [8.335, 3.251, 21.622], [1.337, 1.843, 17.674], [3.089, 7.389, 21.905], [8.117, 6.018, 19.174], [4.846, 11.228, 21.423], [6.194, 4.893, 18.692], [3.089, 8.825, 23.431], [4.843, 5.979, 21.424], [4.838, 4.722, 23.006], [3.06, 7.312, 19.826], [4.953, 2.168, 17.852], [1.354, 11.0, 19.208], [8.338, 8.502, 21.619], [6.062, 4.9, 15.833], [5.571, 7.577, 14.892], [8.337, 5.976, 21.425], [2.905, 8.667, 17.288], [4.408, 6.13, 15.771], [9.818, 3.847, 13.94], [4.84, 8.503, 21.617], [10.086, 2.136, 21.908], [1.151, 9.639, 17.518], [4.5, 7.236, 17.574], [3.842, 10.336, 16.312], [6.569, 7.172, 19.825], [8.337, 11.226, 21.426], [10.084, 8.371, 17.975], [6.587, 6.013, 23.382], [8.605, 4.151, 18.617], [5.035, 2.369, 14.876], [8.419, 1.682, 17.884], [1.336, 11.228, 21.421], [10.078, 2.894, 17.879], [10.091, 8.824, 23.431], [4.847, 11.181, 19.308], [4.841, 9.973, 23.006], [1.336, 3.252, 21.614], [1.577, 5.956, 19.391], [7.32, 2.729, 16.081], [6.645, 1.984, 19.809], [10.05, 6.93, 19.642], [6.589, 7.386, 21.909], [4.838, 3.253, 21.616], [10.087, 7.388, 21.907], [6.588, 0.763, 23.384], [3.089, 0.765, 23.374], [3.035, 4.87, 16.63], [3.086, 3.575, 23.429], [8.178, 0.142, 11.762], [4.8, 6.231, 19.324], [3.288, 9.939, 18.908], [10.088, 3.574, 23.433], [8.573, 9.564, 17.46], [10.097, 9.714, 19.524], [3.834, 5.064, 14.157], [7.274, 8.459, 16.002], [3.012, 3.218, 18.013], [7.246, 6.88, 11.203], [8.433, 8.302, 14.35], [1.022, 5.501, 16.193], [4.832, 0.606, 15.139], [2.65, 2.677, 13.116], [7.606, 3.824, 13.685], [10.026, 3.735, 15.93], [3.286, 4.81, 19.392], [6.446, 3.507, 14.942], [2.982, 7.69, 15.403], [0.85, 4.475, 18.233], [6.408, 10.017, 19.055], [1.43, 7.121, 17.724], [2.58, 0.864, 12.112], [1.229, 4.594, 14.198], [4.006, 8.377, 13.635], [8.191, 5.11, 11.681], [4.079, 10.53, 13.672]]}, "run_times": ["melt and quench of 2 cells with the learned potential PET-MAD, 64 runs (166 atoms): 2,154 to 5,784 s each on 4 vCPUs (AMD EPYC, Intel Xeon).", "r²SCAN relaxation, 128 runs (166 atoms): 105 to 1,331 s each on 16 vCPUs (AMD EPYC, Intel Xeon).", "HSE06 single point, 4 runs (166 atoms): 448 to 877 s each on 16 vCPUs (AMD EPYC, Intel Xeon)."]}